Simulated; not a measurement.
{"property": "core-level binding energies and their shifts (XPS)", "surface": "amorphous Al₂O₃ with 7.2 OH per nm²", "species": "Mo(NMe2)4 (tetrakis(dimethylamido)molybdenum), adsorbed whole. 1 of its N is bonded to 1 Al of the surface. It accepts 2 hydrogen bonds.", "structure_from": "r²SCAN+rVV10 in our DFT code relaxed it, after a search with a learned potential. It's the lowest structure found in which the adsorbate stays whole, but the search also met a lower product of a reaction. In that functional it lies at -1.48 eV from the clean slab and the free adsorbate.", "series": ["Core levels after adsorption of compounds of Mo on amorphous Al₂O₃ with 7.2 OH per nm², changing the ligands", "Core levels after adsorption of Mo(NMe2)4 on hydroxylated amorphous oxides, changing the oxide"], "slab": "The slab was cut from a glass that the learned potential PET-MAD-S 1.6 quenched from the melt, and that r²SCAN+rVV10 relaxed to zero stress. Its lower part is held, and carries three split water molecules. That potential placed the water, and annealed the slab, and r²SCAN+rVV10 then chose among several forms. Here its cell has 36 Al, 61 O, 38 H, Mo, 8 C and 4 N in all, on 1.11 nm², which makes 0.90 of the added species per nm². This is one patch of 1.1 nm² of one glass, whose sites differ from each other and from other patches'. The clean face is metastable, as a rearranged form of a slab of 111 atoms lies about 1.0 eV lower in r²SCAN+rVV10.", "definition": "A binding energy is the energy that takes one electron out of that atom's core shell, with the other electrons relaxed and the nuclei held, as in the main line of an X-ray photoelectron spectrum (XPS). It counts from the clean face's vacuum level, with the substrate's own lines held where they are on the clean face, as spectra are aligned in practice. A measured spectrum counts from the sample's Fermi level, and so lies several eV lower, so it's the distances between the lines here, the substrate's included, that compare with one. A shift is this line less the other, so that a positive one is a higher binding energy. Its initial-state part is the change in the depth of the shell's Kohn–Sham level without a hole, and its final-state part is the rest, which is negative where the hole is better screened. Satellites, multiplets and vibrations are left out.", "method": "Plane-wave PAW DFT in VASP 6.6.1, in r²SCAN, HSE06 and PBEsol, all on that one structure, with a cutoff of 450 eV, real-space projectors, Gaussian smearing of 0.05 eV, the Γ point, and the Coulomb kernel cut off across the vacuum. The PAW files are Al_GW, O, H, Mo_sv, C and N_GW. Each energy is the difference of two self-consistent total energies, with and without the hole (ΔSCF). The hole is spherical and has no spin, and the rest of the core is frozen. The runs have no spin. The electron leaves the slab. Our own classical correction turns the thin slab, with a hole in every cell, into a thick solid with one hole. It treats the hole as a charge in a layered dielectric (after Komsa and Pasquarello, Phys. Rev. Lett. 110, 095505, 2013), whose permittivity is the slab's own answer to a field in r²SCAN. With a hole the bands' fillings are held, with few or no empty bands, so VASP's warnings of too few bands and of their order are expected. The energy is minimised until a step gains under 3 meV, or for at most 16 steps (twice, if those still gain over 30), in PBEsol from the ground state's orbitals, and then in each other functional from the last one's. That aims at the state which grows out of the ground state, though where the hole pulls an empty level down, electrons can drift into it. Charges are Bader's, from critic2, and count the hole's own. They're only a rough guide to a shift, since a hole makes its atom's basin swell, and the border between two atoms of one element moves easily. So a species' gain of Bader electrons overstates what the hole draws from the slab, most of all where its atom is bonded to the surface. A bond here is a distance within about 0.4 Å of the sum of two covalent radii.", "scale": "", "known_errors": "Our lab check was on OH, water and small molecules on oxides, half of them on TiO₂. r²SCAN missed 14 measured shifts between two lines of one element in one sample by 0.30 eV on average, or 11% of their mean size (HSE06 by 0.31 eV and PBEsol by 0.29 eV), and by 1.1 at most, and had the right sign in 14 of the 14 of 0.2 eV or more. It missed 4 distances between lines of unlike elements by 0.34 eV on average, or 0.16% (HSE06 by 0.26 eV and PBEsol by 0.53 eV), and by 0.5 at most. That met our own marks. It had no case like this one, with such a species on this sort of substrate, so these values' errors may be larger. A transition metal's own line in a compound is less sure: r²SCAN missed 6 measured shifts of Ti, Cr, Fe and Co between gases by 0.45 eV on average, or 18% (HSE06 by 0.30 eV). The scale of Mo and Al is set in a metallic crystal, and carries over to other materials less well. On such scales r²SCAN's binding energies of gases were off from measurements by -0.1 to +0.1 eV for Sn, -1.2 to -0.3 eV for Ti, -1.1 to -0.3 eV for Cr, +0.3 to +0.4 eV for Fe and +0.2 to +0.9 eV for Co (at most 0.3%), and no other element was tested. A distance between such a line and another element's has that error too, and shifts between like compounds should be surer. On the molecules by which we chose the PAW files, r²SCAN's shifts differed on average from those of all-electron PySCF, whose whole core relaxes, by 0.17 eV for Mo (3%; 4 molecules; 0.04 eV in the final-state part alone), 0.04 eV for N (1%; 8 molecules; 0.02 eV in the final-state part alone), 0.05 eV for C (1%; 10 molecules; 0.03 eV in the final-state part alone), 0.15 eV for Al (6%; 6 molecules; 0.09 eV in the final-state part alone) and 0.03 eV for O (2%; 8 molecules; 0.05 eV in the final-state part alone). In tests on a few insulators and semiconductors, a line moved by 0.03 eV on average and 0.16 at most with the holes twice as far apart, at the same coverage (21 holes, in PBEsol); by 0.03 eV on average and 0.10 at most with a thicker slab (9 holes, in PBEsol); by 0.01 eV on average and 0.08 at most with a finer k-mesh (15 holes, in PBEsol); by 0.03 eV on average and 0.13 at most with a cutoff of 600 eV and exact projectors (9 holes, in r²SCAN). Between our thin slabs of one compound, the distance of the substrate's own lines from each other varies by up to about 0.4 eV (0.7 in SrTiO₃). No shift of a surface species from a free molecule was checked against measurements, and such a one also has the error of the face's vacuum level. The lines are for this coverage, and include the field of the species in the other cells. In three PBEsol tests outside metals, a quarter of the coverage moved a line by 0.14 to 0.37 eV, or 14 to 27% of the species' change to the vacuum level. A line also depends on its structure: bonds 0.02 Å shorter moved one molecule's Hf 4f by 0.22 eV.", "substrate": {"about": "Its own lines are of a hole on one atom near the clean slab's middle, which is only 5 Å under its outermost atoms, moved by their initial-state shifts to the mean of that element's atoms there.", "binding_energy_eV": {"Al 2p3/2": {"r²SCAN": 79.2, "HSE06": 79.16, "PBEsol": 78.93}, "O 1s": {"r²SCAN": 536.03, "HSE06": 535.99, "PBEsol": 536.04}}, "standard_deviation_of_those_atoms'_levels_in_r²SCAN_eV": {"Al": 0.38, "O": 0.44}, "electronic_permittivity_in_the_slab's_middle_in_r²SCAN": 2.8, "change_of_the_vacuum_level_from_the_clean_face's_in_r²SCAN_eV": -1.02}, "lines": [{"line": "Mo 3d5/2", "atom": "Mo1", "which_is": "Mo in Mo(NMe2)4, bonded to 4 N", "atoms_like_it_with_itself": 1, "bond_lengths_ang": {"N": [1.91, 1.95, 1.97, 2.18]}, "height_over_the_clean_face's_outermost_heavy_atom_ang": 1.3, "binding_energy_eV": {"r²SCAN": 234.38, "HSE06": 234.93, "PBEsol": 234.07}, "shifts": [{"from": "free Mo(NMe2)4's Mo bonded to 4 N", "eV": {"r²SCAN": 0.88, "HSE06": 0.91, "PBEsol": 0.8}, "initial-state_part_in_r²SCAN_eV": 1.67, "final-state_part_in_r²SCAN_eV": -0.79}], "in_r²SCAN": {"bader_charge_without_and_with_the_hole_e": [1.82, 1.62], "species'_gain_of_bader_electrons_with_the_hole": 0.12, "correction_for_the_hole's_images_already_included_eV": 3.25}}, {"line": "N 1s", "atom": "N2", "which_is": "N in Mo(NMe2)4, bonded to 2 C and Mo, and to Al of the surface", "atoms_like_it_with_itself": 1, "bond_lengths_ang": {"C": [1.47, 1.48], "Mo": [2.18], "surface Al": [1.99]}, "height_over_the_clean_face's_outermost_heavy_atom_ang": 0.1, "binding_energy_eV": {"r²SCAN": 403.68, "HSE06": 403.81, "PBEsol": 403.79}, "shifts": [{"from": "free Mo(NMe2)4's N bonded to 2 C and Mo", "eV": {"r²SCAN": 0.61, "HSE06": 0.66, "PBEsol": 0.54}, "initial-state_part_in_r²SCAN_eV": 1.14, "final-state_part_in_r²SCAN_eV": -0.53}], "in_r²SCAN": {"bader_charge_without_and_with_the_hole_e": [-1.36, -1.26], "species'_gain_of_bader_electrons_with_the_hole": 0.12, "correction_for_the_hole's_images_already_included_eV": 3.13}}, {"line": "C 1s", "atom": "C3", "which_is": "C in Mo(NMe2)4, bonded to 3 H and N", "atoms_like_it_with_itself": 1, "bond_lengths_ang": {"H": [1.09, 1.1, 1.1], "N": [1.46]}, "height_over_the_clean_face's_outermost_heavy_atom_ang": 0.3, "binding_energy_eV": {"r²SCAN": 290.09, "HSE06": 290.16, "PBEsol": 290.02}, "shifts": [{"from": "free Mo(NMe2)4's C bonded to 3 H and N", "eV": {"r²SCAN": -0.48, "HSE06": -0.48, "PBEsol": -0.53}, "initial-state_part_in_r²SCAN_eV": 0.42, "final-state_part_in_r²SCAN_eV": -0.9}], "in_r²SCAN": {"bader_charge_without_and_with_the_hole_e": [0.28, -0.81], "species'_gain_of_bader_electrons_with_the_hole": 0.08, "correction_for_the_hole's_images_already_included_eV": 3.14}}, {"line": "C 1s", "atom": "C4", "which_is": "C in Mo(NMe2)4, bonded to 3 H and N", "atoms_like_it_with_itself": 7, "bond_lengths_ang": {"H": [1.09, 1.1, 1.1], "N": [1.48]}, "height_over_the_clean_face's_outermost_heavy_atom_ang": 0.5, "binding_energy_eV": {"r²SCAN": 290.71, "HSE06": 290.77, "PBEsol": 290.59}, "shifts": [{"from": "free Mo(NMe2)4's C bonded to 3 H and N", "eV": {"r²SCAN": 0.13, "HSE06": 0.14, "PBEsol": 0.05}, "initial-state_part_in_r²SCAN_eV": 0.9, "final-state_part_in_r²SCAN_eV": -0.77}], "in_r²SCAN": {"bader_charge_without_and_with_the_hole_e": [0.28, -0.81], "species'_gain_of_bader_electrons_with_the_hole": 0.08, "range_of_the_like_atoms'_initial-state_shifts_from_this_one_eV": [-0.07, 0.37], "correction_for_the_hole's_images_already_included_eV": 3.13}}, {"line": "N 1s", "atom": "N5", "which_is": "N in Mo(NMe2)4, bonded to 2 C and Mo", "atoms_like_it_with_itself": 2, "bond_lengths_ang": {"C": [1.46, 1.46], "Mo": [1.97]}, "hydrogen_bonds": ["accepted from O, 2.35 Å from the H"], "height_over_the_clean_face's_outermost_heavy_atom_ang": 1.8, "binding_energy_eV": {"r²SCAN": 403.38, "HSE06": 403.42, "PBEsol": 403.52}, "shifts": [{"from": "free Mo(NMe2)4's N bonded to 2 C and Mo", "eV": {"r²SCAN": 0.31, "HSE06": 0.27, "PBEsol": 0.26}, "initial-state_part_in_r²SCAN_eV": 1.05, "final-state_part_in_r²SCAN_eV": -0.74}], "in_r²SCAN": {"bader_charge_without_and_with_the_hole_e": [-1.17, -1.16], "species'_gain_of_bader_electrons_with_the_hole": 0.1, "range_of_the_like_atoms'_initial-state_shifts_from_this_one_eV": [0.0, 0.07], "correction_for_the_hole's_images_already_included_eV": 3.24}}, {"line": "N 1s", "atom": "N6", "which_is": "N in Mo(NMe2)4, bonded to 2 C and Mo", "atoms_like_it_with_itself": 1, "bond_lengths_ang": {"C": [1.46, 1.47], "Mo": [1.91]}, "height_over_the_clean_face's_outermost_heavy_atom_ang": 2.9, "binding_energy_eV": {"r²SCAN": 403.96, "HSE06": 404.02, "PBEsol": 404.14}, "shifts": [{"from": "free Mo(NMe2)4's N bonded to 2 C and Mo", "eV": {"r²SCAN": 0.9, "HSE06": 0.88, "PBEsol": 0.88}, "initial-state_part_in_r²SCAN_eV": 1.68, "final-state_part_in_r²SCAN_eV": -0.78}], "in_r²SCAN": {"bader_charge_without_and_with_the_hole_e": [-1.09, -1.13], "species'_gain_of_bader_electrons_with_the_hole": 0.11, "correction_for_the_hole's_images_already_included_eV": 3.3}}, {"line": "Al 2p3/2", "atom": "Al7", "which_is": "surface Al bonded to 5 O, and to N of the species", "atoms_like_it_with_itself": 1, "bond_lengths_ang": {"O": [1.83, 1.89, 1.92, 1.97, 2.25], "species N": [1.99]}, "height_over_the_clean_face's_outermost_heavy_atom_ang": -1.8, "binding_energy_eV": {"r²SCAN": 79.45, "HSE06": 79.44, "PBEsol": 79.14}, "shifts": [{"from": "the substrate's own line", "eV": {"r²SCAN": 0.25, "HSE06": 0.28, "PBEsol": 0.21}, "initial-state_part_in_r²SCAN_eV": 0.4, "final-state_part_in_r²SCAN_eV": -0.15}], "in_r²SCAN": {"bader_charge_without_and_with_the_hole_e": [2.5, 2.9], "correction_for_the_hole's_images_already_included_eV": 3.0}}], "agreement_of_the_functionals": {"shifts_whose_sign_they_agree_on": 6, "shifts_whose_sign_they_disagree_on": 0, "other_shifts_within_0.1_eV_of_zero_in_one_or_more": 1, "their_mean_span": "0.08 eV, or 15% of the shifts' mean size"}, "clean_face's_top_atoms'_binding_energies_in_r²SCAN_eV": ["Al bonded to 5 O, 1.4 Å deep: 79.40", "Al bonded to 5 O, 3.2 Å deep: 79.84", "Al bonded to 6 O, 2.8 Å deep: 79.67", "Al bonded to 4 O, 3.0 Å deep: 79.31"], "structure": {"about": "In Å, with z along the outward normal. The atoms with lines are numbered, and the rest of the species and the slab's nearest atoms follow.", "cell_ang": [[10.363, 0.0, 0.0], [-0.074, 10.699, 0.0], [0.0, 0.0, 27.0]], "atoms": ["Mo1 0.00 0.00 0.00", "N2 -1.79 -0.44 -1.16", "C3 2.66 -0.96 -1.01", "C4 -2.74 0.65 -0.83", "N5 0.62 1.79 0.53", "N6 -0.75 -0.75 1.59", "Al7 -1.27 -0.42 -3.07", "C 1.81 2.28 -0.16", "C 0.64 2.28 1.91", "H 2.71 2.07 0.43", "H 1.78 3.37 -0.33", "H 1.91 1.79 -1.12", "H -0.24 1.97 2.45", "H 0.68 3.37 1.91", "H 1.53 1.92 2.45", "C 2.42 -1.17 1.36", "N 1.72 -0.92 0.10", "H 1.76 -1.03 2.21", "H 3.27 -0.48 1.47", "H 2.82 -2.19 1.38", "H 3.16 -1.93 -1.06", "H 2.14 -0.79 -1.95", "H 3.45 -0.19 -0.89", "C -2.38 -1.72 -0.75", "H -3.69 0.52 -1.37", "H -2.99 0.64 0.24", "H -2.34 1.62 -1.11", "H -2.79 -1.65 0.26", "H -1.62 -2.51 -0.76", "H -3.19 -2.01 -1.43", "C -0.57 -2.15 1.98", "C -1.71 -0.12 2.49", "H 0.10 -2.66 1.29", "H -1.53 -2.68 1.97", "H -0.17 -2.22 3.00", "H -1.94 0.89 2.17", "H -1.33 -0.09 3.52", "H -2.66 -0.69 2.52", "O -0.19 -1.89 -3.14", "O -2.81 -1.34 -3.67", "O 0.13 0.79 -2.55", "H -8.13 2.66 -2.80", "O -2.34 1.11 -3.71", "H 1.23 -2.82 -0.72", "O -8.30 -0.54 -4.08", "H -0.34 3.37 -0.92", "O -0.23 -0.07 -5.04", "H -6.06 1.92 -1.32", "H -2.23 -4.18 -2.31", "H -0.18 1.70 -2.30", "O -7.85 2.01 -3.46", "O -1.33 -4.51 -2.33", "O -0.45 3.32 -1.87", "O 1.12 -3.64 -1.20", "Al -3.68 0.10 -4.26", "H -7.67 -2.77 -3.91", "O -5.34 0.53 -3.72", "Al -6.58 -0.68 -4.29", "Al 0.71 -1.67 -4.77", "O -5.77 2.60 -1.93", "O -6.20 -2.28 -3.78", "Al 0.29 -3.55 -2.71"]}, "run_times": ["the ground state of a slab in VASP, in PBEsol and then r²SCAN and then HSE06, with its answer to a field (148 atoms): 1,153 s on 16 vCPUs (Intel Xeon).", "a core hole of a slab in VASP, in PBEsol and then r²SCAN and then HSE06, 7 runs (148 atoms): 686 to 1,010 s each on 16 vCPUs (AMD EPYC, Intel Xeon)."]}